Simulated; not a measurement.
{"formula": "CaAg2Au2", "space_group": "I4/mmm", "property": "Mössbauer parameters", "of": {"nucleus": "197Au"}, "method": {"name": "r²SCAN", "program": "dft", "known_error": "Those of linear gold(I) were 11 to 38% too small, and those of square-planar gold(III) up to 1.9 mm/s off, most of all where the measured one is near zero."}, "notes": ["Spin–orbit coupling is left out, which can move the gradients at and beside Au. In our tests it moved some heavy elements' by next to nothing, and Bi's in Bi₂Se₃ by over half.", "The line was fitted to shifts from −1.47 to +2.45 mm/s, so one outside that range may be further off."], "structure": {"cell": {"a": 3.985, "c": 13.405}, "sites": [["Ca", "2a", 0, 0, 0], ["Ag", "4d", 0, 0.5, 0.25], ["Au", "4e", 0, 0, 0.3994]], "relaxed_in": "r²SCAN", "starting_structure": "a calculated one from the Alexandria database"}, "values": {"sites": {"Au": {"isomer_shift_mm_per_s": null, "quadrupole_splitting_mm_per_s": -3.38, "Vzz_1e21_V_per_m2": -31.8, "asymmetry": 0, "Vzz_axis": "along c (towards a neighbouring Au)"}}}, "ground_state": {"method": "r²SCAN", "program": "dft", "energy_above_hull_meV_per_atom": 56, "magnetic_order": "none"}, "notes_on_the_results": {"notes": ["The parameters are for atoms at rest. Velocities are for the γ ray of 77.3 keV. The splitting has the sign of eQVzz, for the ground level's tabulated quadrupole moment Q of +547 mb (Stone, IAEA, INDC(NDS)-0833, 2021).", "At Au the isomer shift comes out as +4.71 mm/s.", "By Löwdin's projections in the DFT code, Au's d orbitals hold 9.76 electrons, and dxy + dx²−y² − (dxz + dyz)/2 − dz² is +0.03, with z along the axis of Vzz. These counts move charge from anions to cations, so they compare only between sites with like neighbours, and to about 0.03 electron. A positive imbalance makes Vzz more positive, but uneven p orbitals, which aren't counted, often outweigh it.", "The isomer shift is against a source in Pt, from the density at the nucleus by a straight line that is fitted to the measured shifts of 12 sites. It misses those by nearly a fifth of their range, so the shift isn't given as a value."]}, "run_times": {"this_property": ["r²SCAN single point with electric field gradients (5 atoms, 3,888 k-points): 79 s on 4 vCPUs (Intel Xeon).", "r²SCAN single point with electric field gradients on a coarser k-mesh as a check (5 atoms, 1,728 k-points): 52 s on 4 vCPUs (Intel Xeon).", "r²SCAN single point (5 atoms, 800 k-points): 16 s on 4 vCPUs (AMD EPYC).", "Together these used 9.8 vCPU-minutes."]}}